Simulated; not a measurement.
{"formula": "V5Ga", "space_group": "Cmmm", "property": "relaxed structure and formation energy", "method": {"name": "r²SCAN", "program": "dft", "known_error": "On magnetic metals in our tests, it missed measured formation enthalpies by 0.08 eV per atom and volumes by 2% on average. Its competing phases and elements may have used any of our builds. Put on one zero, their energies agreed within 0.13 meV per atom in nine of ten, but about one magnetic run in fifty ended in another state."}, "notes": ["A learned potential took the relaxation's first steps, and DFT finished it. No distortion of lower symmetry was looked for, except any that an order of spins or orbitals brings, so the crystal may be unstable against one.", "The hull is built from a list of measured and predicted phases of these elements, in the same method. Most of those were relaxed by a learned potential and then loosely by DFT, which in a few left the potential's cell as it was.", "In our tests the cohesive energies of 22 transition metals missed by 0.4 eV per atom on average, and a compound carries its elements' errors in proportion.", "The states at the Fermi level are averaged over about 0.1 eV.", "A label such as V1 counts that element's sites, in the structure's order.", "The formation energy is relative to bcc V and α-Ga.", "r²SCAN can give a metal moments that are too large, or that the real one lacks, and can choose the wrong order."], "structure": {"cell": {"a": 4.313, "b": 8.917, "c": 4.285}, "sites": [["V", "2a", 0, 0, 0], ["V", "4i", 0, 0.3261, 0], ["V", "4j", 0, 0.1689, 0.5], ["Ga", "2c", 0.5, 0, 0.5]], "relaxed_in": "r²SCAN", "before_relaxation": {"source": "a calculated one from the Alexandria database", "space_group": "Cmmm", "cell": {"a": 4.315, "b": 8.906, "c": 4.277}, "sites": [["V", "2a", 0, 0, 0], ["V", "4i", 0, 0.3237, 0], ["V", "4j", 0, 0.1715, 0.5], ["Ga", "2c", 0.5, 0, 0.5]]}}, "values": {"formation_energy_eV_per_atom": -0.117, "energy_above_hull_meV_per_atom": 74, "cohesive_energy_eV_per_atom": 4.48, "band_gap_eV": 0.0, "states_at_fermi_level_per_eV_per_atom": 0.9, "unenhanced_sommerfeld_coefficient_mJ_per_K2_per_mol_of_atoms": 2.12, "density_g_per_cm3": 6.54, "volume_Å3_per_atom": 13.73, "magnetic_order": "antiferromagnetic", "kind_of_order_is_decided_in_this_method": true, "net_moment_μB_per_formula_unit": 0.0, "dimensions_of_bonding": 3, "is_polar": false, "nearest_neighbours_Å": {"V–V": 2.55, "V–Ga": 2.63}, "neighbours": {"V1": "10 V (4 at 2.62, 4 at 2.66 and 2 at 2.91 Å) and 4 Ga at 3.04 Å", "V2": "12 V at 2.55 to 3.10 Å and 2 Ga at 2.64 Å", "V3": "11 V (6 at 2.56 to 2.62 and 5 at 3.01 to 3.04 Å) and 3 Ga (2 at 2.63 and 1 at 2.95 Å)", "Ga": "14 V at 2.63 to 3.04 Å"}, "lowest_mixture_of_other_formulas": [{"formula": "V7Ga", "space_group": "F4_132", "share_of_atoms": 0.667, "formation_energy_eV_per_atom": -0.147, "structure_is_from": "our own calculations"}, {"formula": "V3Ga", "space_group": "Fm-3m", "share_of_atoms": 0.333, "formation_energy_eV_per_atom": -0.278, "structure_is_from": "our own calculations"}], "energy_above_that_mixture_meV_per_atom": 74}, "notes_on_the_results": {"notes": ["Another structure of this formula, one from Alexandria in space group Cmmm too but with its atoms arranged differently, lies 48 meV per atom below the crystal. That structure has a formation energy of −0.165 eV per atom and 13.7 Å³ per atom, and is listed with 6 atoms in its primitive cell. On its own mesh of k-points, that structure's gap is zero in r²SCAN."]}, "run_times": {"relaxation_and_ground_state": ["The learned potential PET-OMat, first guess at the structure, which DFT may not use (6 atoms): 8 s on 4 vCPUs (AMD EPYC).", "r²SCAN single point (6 atoms, 128 k-points, spin-polarised): 2.5 min on 4 vCPUs (Intel Xeon).", "r²SCAN relaxation, 2 runs (spin-polarised): 17 s (6 atoms, 432 k-points, 6 steps) and 55 s (12 atoms, 216 k-points, 7 steps) on 16 vCPUs (Intel Xeon).", "r²SCAN single point, 13 runs (6 atoms): from 12 s (640 k-points, light settings) to 59 s (640 k-points, spin-polarised, light settings) on 4 vCPUs (Intel Xeon), summing to 8.3 min.", "r²SCAN single point, 22 runs (12 atoms, spin-polarised): from 13 s to 42 s (both of those: 320 k-points, light settings) on 16 vCPUs, summing to 8.3 min.", "r²SCAN single point with band energies (12 atoms, 512 k-points, bands at 246 k-points, spin-polarised): 91 s on 16 vCPUs (Intel Xeon).", "Together these used 3.7 vCPU-hours."]}}